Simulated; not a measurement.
{"formula": "SrBiO2(NO3)", "space_group": "Cm", "property": "spontaneous polarisation and its reversal", "method": {"name": "r²SCAN, by the Berry phase along a path from a relaxed non-polar structure, at 0 K", "program": "The DFT code, with our own scripts for that structure, the path, the branch and the barrier", "known_error": "No measurement tests this route's polarisation, but those of 22 ferroelectric phases were typically 28% from the measured ones in our tests."}, "notes": ["The polarisation by this route is the change from the reference, a non-polar structure halfway to the reversed crystal, on the one branch that the Berry phase follows over 7 points of a path from there to the crystal, which are interpolated and not relaxed. It is the charge that this route carries, and one that moves other atoms, or turns whole molecules, can give another size or the opposite sign.", "The components add as vectors along the cell's oblique axes, and so aren't projections.", "The reference was relaxed with its symmetry held, and is given with its own axes, origin and order of sites.", "The reference is the top of the path. Another route could be easier.", "The ideal field comes from the path's steepest slope of the energy against the polarisation, with the whole crystal turning over at once. Real crystals switch at far lower fields, by moving the walls between domains, if they don't break down first.", "References were sought only in the crystal's primitive cell. An antipolar order that needs a larger cell wasn't tried, and could lie far lower, even below the crystal.", "Where a cation has a lone pair, as Pb, Bi and Sn can, r²SCAN can greatly overstate the polar distortion, as it did in PbTiO₃ and Sn₂P₂S₆.", "Spin–orbit coupling, which the path leaves out, may narrow the gap along it, and if it closes the gap the polarisation doesn't hold."], "caution": "Some of these results are doubtful; see the notes after them.", "values": {"spontaneous_polarisation_μC_per_cm2": null, "switching_barrier_upper_bound_meV_per_atom": 639, "polar_well_depth_upper_bound_meV_per_atom": null, "ideal_switching_field_upper_bound_MV_per_cm": 267, "polarisation_by_this_route_μC_per_cm2": 51.3, "its_components_along_the_axes_μC_per_cm2": {"a": -36.0, "c": 36.2}, "quanta_between_branches_μC_per_cm2": {"a": 38.0, "c": 38.9}, "shifts_along_the_polarisation_Å": {"Sr": 0.29, "Bi": 0.28, "N1": 0.49, "N2": 0.47, "O1": -1.02, "O2": -0.34, "O3": -0.09, "O4": 0.27, "O5": 0.31, "O6": 0.19}, "reference_band_gap_eV": 0.35, "reference_energy_above_the_crystal_meV_per_atom": 639, "reference_structure": {"space_group": "C2/m", "cell": {"a": 5.8, "b": 13.462, "c": 5.998, "beta": 96.62}, "sites": [["Sr", "4g", 0, 0.3525, 0], ["Bi", "4h", 0, 0.177, 0.5], ["N", "2a", 0, 0, 0], ["N", "2d", 0, 0.5, 0.5], ["O", "4g", 0, 0.087, 0], ["O", "4h", 0, 0.4142, 0.5], ["O", "4i", 0.3018, 0, 0.8065], ["O", "8j", 0.2382, 0.2644, 0.7239]]}}, "structure": {"cell": {"a": 5.688, "b": 14.468, "c": 5.83, "beta": 90.49}, "sites": [["Sr", "4b", 0, 0.1569, 0], ["Bi", "4b", -0.0013, 0.3187, 0.4971], ["N", "2a", 0.479, 0, 0.0293], ["N", "2a", 0.9817, 0, 0.5257], ["O", "2a", 0.0501, 0, 0.7326], ["O", "2a", 0.2827, 0, 0.1253], ["O", "4b", 0.0749, 0.4246, 0.9819], ["O", "4b", 0.2475, 0.2484, 0.7278], ["O", "4b", 0.2476, 0.2493, 0.2672], ["O", "4b", 0.4475, 0.4249, 0.4265]], "relaxed_in": "r²SCAN", "starting_structure": "a calculated one from the Alexandria database"}, "ground_state": {"method": "r²SCAN", "program": "dft", "energy_above_hull_meV_per_atom": 0, "magnetic_order": "none"}, "notes_on_the_results": {"notes": ["The polarisation is given as this route's and not as the crystal's, since the route breaks covalent bonds of N and O, and so doesn't show that a field could reverse the crystal.", "The shifts of the crystal's sites run from the reference to the crystal, and are measured from the mean of the O atoms. The largest shift in any direction is 1.23 Å, of O.", "The path has a gap at every point that was calculated.", "The reference lies so high that it says little of how firmly the crystal is polar, and no depth is given for the polar well.", "The remaining notes are on the crystal's structure and ground state.", "Learned potentials relaxed some other structures of this formula and put them higher, and DFT didn't calculate them, so one may still be lower.", "Without spin–orbit coupling, a wide gap in r²SCAN of an oxide of Bi is typically within about 10% of the measured edge of absorption."]}, "run_times": {"this_property": ["r²SCAN relaxation, 3 runs (16 atoms): from 13 s (90 k-points, 4 steps) to 14 s (36 k-points, 10 steps) on 16 vCPUs (AMD EPYC), summing to 40 s.", "r²SCAN single point with band energies, 3 runs (16 atoms, 108 k-points): from 6 s (bands at 30 k-points) to 12 s (bands at 154 k-points) on 16 vCPUs (AMD EPYC), summing to 27 s.", "r²SCAN single point with Berry-phase polarisation, 7 runs (16 atoms, 6×6×6 k-mesh): 8 to 17 s each on 16 vCPUs (AMD EPYC), summing to 1.7 min.", "Together these used 45 vCPU-minutes."]}}